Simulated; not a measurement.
{"fragment": "Co(CH2CCH2)(CO)", "formula": "CoC4H4O", "face": "Co(0001)", "about": "Part of a network of reactions for the thermal atomic layer deposition of Co on itself. The slab was cut from the crystal at rev-vdW-DF2's lattice (a = 2.478, c = 4.003 Å), and is 6.0 Å thick, with its lowest 50% of atoms held. It's a magnet in rev-vdW-DF2, with up to 1.7 μB on an atom, and the learned potentials that proposed its structures take no spin. In rev-vdW-DF2's tests of this slab with Cl, CO and an adatom, a finer k-mesh than the energies' moved an energy of adsorption by up to 0.02 eV (1.2%), a wider cell (where the site was the same) by 0.01 eV (0.7%), and more held layers by 0.02 eV (0.9%), where the percentages are of those energies' mean size. r²SCAN+rVV10 makes the clean slab a stronger magnet than rev-vdW-DF2 does (1.80 μB an atom against 1.67), and can stand apart on it: counted from CH₄ and H₂, it puts a C atom 0.67 eV higher, against at most 0.13 on the pure metals without spin.", "method": "Plane-wave PAW DFT. rev-vdW-DF2 made the structures and vibrations, from starts that learned potentials proposed, and r²SCAN+rVV10, optB88-vdW and RPBE are single points on those structures. optB88-vdW is close kin to rev-vdW-DF2, so their agreement shows little, and RPBE has no dispersion, so it binds large fragments too weakly. A star marks what is adsorbed. Each fragment is alone in its cell on a clean face, where a film that grows is crowded and rough. Energies are electronic, with no zero-point energy unless they say so. The slab is Co64, with its lowest 32 atoms held, in a cell of 0.85 nm² by 22.5 Å, with a dipole correction. Its k-mesh is 2×2 shifted for structures and 3×3 shifted for energies, which are extrapolated from a Gaussian smearing of 0.2 eV. Each energy had a search for lower electronic states. rev-vdW-DF2's also tested for a magnet, and the other methods have spin only where it found one. Free molecules and solids were relaxed in rev-vdW-DF2 too, in cells and meshes of their own, and each method has one cutoff for them and the slab. Atoms count as bonded within 1.22 times the sum of their covalent radii plus 0.1 Å, and hollows of different stacking aren't told apart. Wavenumbers are with the slab held still, so by the reduced mass the stretch of a bond to one of its atoms is too low, by up to about half where that atom is much the lighter.", "search": "The learned potential PET-MAD relaxed 112 starts, which were made by docking it at random sites. It then tried 96 changes to the lowest. Another learned potential relaxed 144 more starts. DFT relaxed 6 of the proposed structures.", "known_errors": ["Against 9 binding energies of H, O and small molecules on Ru, Rh and Ir, derived from measurements, the mean absolute error was 0.33 eV (29% of the mean size) in rev-vdW-DF2, 0.49 (43%) in r²SCAN+rVV10, 0.33 (29%) in optB88-vdW and 0.29 (25%) in RPBE. In rev-vdW-DF2, all of them were too strong. RPBE's error is mostly that of NH₃ and two alkanes, which it binds too weakly or not at all. In rev-vdW-DF2, 7 differences between them of over 0.2 eV (0.61 on average) were 25% off, and 100% had the right sign. So rev-vdW-DF2 missed our pass mark (0.2 eV and 25%, with differences under 50% off and 85% right in sign). Trends between faces are barely tested. No measured case had a halogen, a precursor or a large ligand, or was on Mo or a compound.", "In all 26 whole reactions that were checked against tabulated enthalpies (of metal halides, carbonyls and RuO₄), all four methods put the way from the gaseous precursor to the film too far uphill, by a mean 1.6 to 1.9 eV a molecule (47% to 57% of the mean size). Their spread doesn't show this error, and how it's shared among the steps is unknown.", "A random 75 early fragments were searched again, about three times as hard and from another seed. In rev-vdW-DF2 that found a state over 0.1 eV lower (3% of a mean formation energy) in 6 of them, by at most 0.8 eV. The larger ones among them had had about 50 to 65 starts on PET-MAD, where later ones have 112."], "first_starts_that_became_something_else_on_PET-MAD": {"Co(CH2CCH)(CO)* + H*": 3, "Co(CH2C)(CH)(CO)* + H*": 1, "Co(CH2CC)(CO)* + 2 H*": 1}, "formation_energy_eV": {"reaction": "Co(solid) + 4 CH4(g) + H2O(g) → Co(CH2CCH2)(CO)* + 7 H2(g)", "rev-vdW-DF2": 4.32, "r²SCAN+rVV10": 5.13, "optB88-vdW": 4.37, "RPBE": 6.31, "range": "1.99 eV, 40% of their mean size (0.81 eV without RPBE)", "signs": "agree"}, "in_rev-vdW-DF2": {"bonded": "Co to 3 Co; C to 1 Co; C to 2 Co (×2); C to 3 Co", "bonds_to_the_slab_Å": {"Co1–Co(s)": [2.31, 2.33, 2.46], "C2–Co(s)": [2.07], "C5–Co(s)": [2.04, 2.31], "C6–Co(s)": [2.11, 2.12], "C9–Co(s)": [1.87, 1.94, 1.98]}, "own_bonds_Å": {"Co1–C5": 1.92, "C2–C5": 1.44, "C5–C6": 1.48, "Co1–C9": 2.33, "Co1–O10": 1.97, "C9–O10": 1.26}, "bader_charge_e": -0.97, "bader_charges_e": {"Co1": 0.48, "C2": -0.16, "C5": -0.35, "C6": -0.31, "C9": 0.33, "O10": -1.09}, "work_function_eV": {"clean": 5.21, "with_it": 4.7}, "d_band_centre_of_the_bonded_atoms_when_clean_eV": -1.39, "moment_of_the_cell_μB": {"clean": 106.89, "with_it": 105.84}, "largest_move_of_a_slab_atom_Å": 0.1, "wavenumbers_cm-1": "91 112 134 164 209 248 273 292 318 329 354 368 397 446 522 638 673 854 882 961 981 1099 1203 1338 1399 1414 2554 2966 2969 3055", "poses_and_their_eV_above_it_on_the_structures_mesh": [["Co to 3 Co; C to 1 Co; C to 2 Co (×2); C to 3 Co", 0.0], ["Co to 3 Co; C to 3 Co (×3); C to 1 Co", 0.08], ["Co to 3 Co; C to 3 Co (×2); C to 1 Co", 0.23], ["Co to 4 Co; C to 2 Co (×2); C to 1 Co (×2)", 0.24], ["Co to 3 Co; C to 1 Co (×3); C to 3 Co", 0.26], ["Co to 4 Co; C to 2 Co (×2); H to 1 Co; C to 3 Co", 0.42]], "structure_Å": "Co1 0.00 0.00 1.87; C2 -2.56 1.32 2.15; H3 -1.95 2.17 2.47; H4 -3.54 1.27 2.65; C5 -1.92 0.07 1.85; C6 -2.74 -1.15 1.72; H7 -3.85 -0.94 1.91; H8 -2.45 -2.05 2.29; C9 2.25 -0.21 1.30; O10 1.87 -0.07 2.49; Co(s) 1.02 -0.89 -0.03; Co(s) -0.20 1.36 0.01; Co(s) -1.46 -0.85 0.08; Co(s) -2.70 1.34 0.09; Co(s) -3.97 -0.89 0.01; Co(s) 3.51 -0.85 0.08; Co(s) 2.28 1.32 0.05"}, "run_times": ["a search for a fragment's poses with the learned potential PET-MAD (74 atoms): 550 s on 16 vCPUs (AMD EPYC).", "relaxations with a learned potential, and not DFT (74 atoms): 40 s on one shared H100.", "rev-vdW-DF2 relaxation of a slab, 7 runs (64 to 74 atoms): 82 to 301 s each on 16 vCPUs (AMD EPYC, Intel Xeon).", "rev-vdW-DF2 single point on a slab, with a search for lower electronic states, 4 runs (64 to 74 atoms): 133 to 516 s each on 16 vCPUs (AMD EPYC, Intel Xeon).", "r²SCAN+rVV10 single point on a slab, with a search for lower electronic states, 2 runs (64 to 74 atoms): 241 to 846 s each on 16 vCPUs (AMD EPYC, Intel Xeon).", "optB88-vdW single point on a slab, with a search for lower electronic states, 2 runs (64 to 74 atoms): 188 to 277 s each on 16 vCPUs (AMD EPYC, Intel Xeon).", "RPBE single point on a slab, with a search for lower electronic states, 2 runs (64 to 74 atoms): 124 to 136 s each on 16 vCPUs (AMD EPYC).", "rev-vdW-DF2 force constants of an adsorbate by finite differences in the DFT code, 2 runs (74 atoms): 635 to 1,582 s each on 16 vCPUs (AMD EPYC, Intel Xeon)."]}